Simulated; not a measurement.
{"formula": "Sr3YRhO6", "space_group": "R-3c", "property": "core-level binding energy in X-ray photoemission", "of": {"line": "Y 3d5/2"}, "method": {"name": "HSE06 without the valence electrons' spin–orbit coupling, with a core electron taken out of one atom in a supercell of 44 atoms, and the valence electrons relaxed (ΔSCF)", "program": "dft", "known_error": "In our tests without moments, this calculation in HSE06 put 15 measured lines of elements past Ti too low by 0.4 to 2.8 eV, so only differences between one element's crystals should be set against measurements."}, "notes": ["The hole leaves the supercell charged. The DFT code adds 0.55 eV for its periodic images, with the electrons' permittivity of 4.2 to 5.0 that it gives in r²SCAN.", "Counted from the valence band's top, an energy tells as much of that top as of the atom's charge, and a spectrum that is counted from the Fermi level would lie higher.", "The energies are the calculation's own, with no measured line to set their scale. In the supercell, the DFT code's search for a lower state of the electrons was off. Satellites, vibrations and surfaces are left out.", "The remaining notes are on the crystal's structure and ground state.", "In our tests on compounds of Rh, Ir, Pd, Pt or Au with oxygen or a halogen, the gap in r²SCAN was typically 30 to 50% narrower than HSE06's, which may itself be too wide."], "values": {"binding_energy_from_the_valence_band_top_eV": 153.76, "counted_from": "the valence band's top"}, "structure": {"cell": {"a": 9.775, "c": 11.335}, "sites": [["Sr", "18e", 0.3696, 0, 0.25], ["Y", "6a", 0, 0, 0.25], ["Rh", "6b", 0, 0, 0], ["O", "36f", 0.0226, 0.179, 0.3877]], "relaxed_in": "r²SCAN", "starting_structure": "a calculated one from the Materials Project"}, "ground_state": {"method": "r²SCAN", "program": "dft", "energy_above_hull_meV_per_atom": 0, "magnetic_order": "none"}, "notes_on_the_results": {"notes": ["The same calculation in plain r²SCAN gives 155.88 eV. Part of that difference is the core's own, and alike in all of the element's crystals."]}, "run_times": {"this_property": ["HSE06 single point (22 atoms, 18 k-points): 21 s on 16 vCPUs (AMD EPYC).", "r²SCAN DFPT permittivity and Born charges with their ground state (22 atoms, 54 k-points, 54-point k-mesh for the density and further k-points of its own for the field's response): 15 s on 16 vCPUs (AMD EPYC).", "pydefect, image-charge correction: 2 s on 4 vCPUs (Intel Xeon).", "HSE06 ΔSCF core-level binding energy from a ground state and a spin-polarised core-hole run (44 atoms, 9 k-points): 4.0 min on 16 vCPUs (AMD EPYC).", "r²SCAN single point (22 atoms, 18 k-points): 9 s on 4 vCPUs (AMD EPYC).", "r²SCAN ΔSCF core-level binding energy from a ground state and a spin-polarised core-hole run (44 atoms, 9 k-points): 27 s on 16 vCPUs (AMD EPYC).", "Together these used 82 vCPU-minutes."]}}